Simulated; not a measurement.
{"formula": "CsCd2Cl5", "space_group": "Cmcm", "property": "band gap", "method": {"name": "HSE06, without phonons or spin–orbit coupling, but for the values that name the coupling", "program": "dft"}, "notes": ["Coordinates of k are in the reciprocal axes of the conventional cell."], "structure": {"cell": {"a": 5.554, "b": 11.962, "c": 13.255}, "sites": [["Cs", "4c", 0, -0.0012, 0.25], ["Cd", "8f", 0, 0.3522, 0.0584], ["Cl", "4c", 0, 0.2886, 0.25], ["Cl", "8f", 0, 0.1593, 0.5284], ["Cl", "8f", 0, 0.4447, 0.6187]], "relaxed_in": "r²SCAN+rVV10", "starting_structure": "a calculated one from the Alexandria database"}, "values": {"band_gap_eV": 4.25, "gap_type": "indirect", "valence_top_at": "zone-boundary point k = (0, 1, 0)", "conduction_bottom_at": "Γ", "least_direct_gap_eV": 4.37, "least_direct_gap_at": "Γ", "band_gap_with_spin_orbit_eV": 4.25}, "ground_state": {"method": "r²SCAN+rVV10", "program": "dft", "energy_above_hull_meV_per_atom": 44, "band_gap_eV": 3.48, "magnetic_order": "none"}, "notes_on_the_results": {"notes": ["Spin–orbit coupling doesn't change the gap in r²SCAN on this structure, and so is taken not to change HSE06's."], "on_the_method": {"known_error": "In our tests on ten ionic halides to which it gave 4 to 6 eV, HSE06 was 1.1 to 2.6 eV narrower than the measured band gap."}}, "run_times": {"this_property": ["HSE06 single point with band energies (16 atoms, 24 k-points, bands at 4 k-points): 46 s on 16 vCPUs (Intel Xeon).", "r²SCAN single point, 2 runs (16 atoms): 21 s (24 k-points) and 28 s (120 k-points) on 4 vCPUs (Intel Xeon).", "r²SCAN single point with band energies (16 atoms, 24 k-points, bands at 50 k-points): 16 s on 16 vCPUs (Intel Xeon).", "r²SCAN single point with band energies (16 atoms, 24 k-points, bands at 15 k-points): 23 s on 4 vCPUs (Intel Xeon).", "r²SCAN+SOC single point with band energies (16 atoms, 24 k-points, with a search for the band edges over many further k-points): 40 s on 16 vCPUs (Intel Xeon).", "Together these used 32 vCPU-minutes.", "Of these, the runs added for a study of the band edges with spin–orbit coupling (methods run: r²SCAN, r²SCAN+SOC) used 20 vCPU-minutes.", "A calculation may also rest on runs that weren't added for it."]}}